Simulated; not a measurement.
{"formula": "Cs6HCl2F3", "space_group": "C2/m", "property": "electric field gradients and quadrupole couplings", "method": {"name": "r²SCAN+rVV10", "program": "dft", "known_error": "In our tests on 74 crystals, 83 quadrupole couplings of various elements lay typically 10% from the measured ones, and within 25% four times in five, though small ones can be far off."}, "notes": ["The gradients are for atoms at rest. Vzz is the tensor's principal value of largest size. A coupling is the size of eQVzz/h, for the isotope's tabulated quadrupole moment Q (Stone, IAEA, INDC(NDS)-0833, 2021). A site's number counts its element's sites in the structure's order.", "Our tests had no ²H.", "The remaining notes are on the crystal's structure and ground state.", "The gap in r²SCAN+rVV10 is typically 20 to 30% too narrow, by our tests."], "values": {"sites": {"Cs1": {"Vzz_1e21_V_per_m2": -0.93, "asymmetry": 0.35, "isotope": "133Cs", "quadrupole_coupling_size_MHz": 0.077, "highest_NQR_line_MHz": 0.016}, "Cs2": {"Vzz_1e21_V_per_m2": 3.65, "asymmetry": 0.11, "isotope": "133Cs", "quadrupole_coupling_size_MHz": 0.302, "highest_NQR_line_MHz": 0.065}, "Cs3": {"Vzz_1e21_V_per_m2": -2.88, "asymmetry": 0.61, "isotope": "133Cs", "quadrupole_coupling_size_MHz": 0.239, "highest_NQR_line_MHz": 0.049}, "H": {"Vzz_1e21_V_per_m2": 0.023, "asymmetry": 0.64, "isotope": "2H", "quadrupole_coupling_size_MHz": 0.0016, "highest_NQR_line_MHz": 0.0014}, "Cl": {"Vzz_1e21_V_per_m2": 0.58, "asymmetry": 0.21, "Vzz_axis": "at 53° to its shortest bond (to Cs)", "isotope": "35Cl", "quadrupole_coupling_size_MHz": 1.15, "highest_NQR_line_MHz": 0.58}, "F1": {"Vzz_1e21_V_per_m2": -0.74, "asymmetry": 0.1}, "F2": {"Vzz_1e21_V_per_m2": 0.32, "asymmetry": 0.05}}}, "structure": {"cell": {"a": 19.649, "b": 4.43, "c": 9.062, "beta": 104.81}, "sites": [["Cs", "4i", 0.1558, 0, 0.6088], ["Cs", "4i", 0.171, 0, 0.0584], ["Cs", "4i", 0.4914, 0, 0.2548], ["H", "2a", 0, 0, 0], ["Cl", "4i", 0.3325, 0, 0.6645], ["F", "2c", 0, 0, 0.5], ["F", "4i", 0.3329, 0, 0.162]], "relaxed_in": "r²SCAN+rVV10", "starting_structure": "a calculated one from the Alexandria database"}, "ground_state": {"method": "r²SCAN+rVV10", "program": "dft", "energy_above_hull_meV_per_atom": 39, "magnetic_order": "none"}, "notes_on_the_results": {"notes": ["By Löwdin's projections, Cl's p orbital along the axis of Vzz holds 1.80 electrons, and the two across it 1.82 each on average. These counts move charge from anions to cations, so they compare only between sites with like neighbours, and to about 0.03 electron. In our tests an imbalance of under 0.2 electron followed the gradient poorly."]}, "run_times": {"this_property": ["r²SCAN+rVV10 single point with electric field gradients (12 atoms, 108 k-points): 6 s on 16 vCPUs (AMD EPYC).", "r²SCAN+rVV10 single point (12 atoms, 108 k-points): 15 s on 16 vCPUs (Intel Xeon).", "Together these used 5.6 vCPU-minutes."]}}